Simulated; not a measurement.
{"formula": "Sr5Ge2N6", "space_group": "C2/c", "property": "surface energy and band edges", "of": {"face": "(0 0 1)", "termination": "Sr, with N at 0.80 Å beneath it as cut"}, "method": {"name": "r²SCAN on a slab, with HSE06 for the band edges that are marked so", "program": "dft", "known_error": "In our tests on ten faces, ionisation energies were on average 0.4 eV off in HSE06 and 0.8 in r²SCAN, and up to 1.1 and 1.7 too low (MgO), and seven faces' affinities 0.3 and 0.4 eV off on average, and up to 0.9 and 1.2; the surface energy is untested."}, "notes": ["The band edges are the crystal's own, and leave out the face's states in the gap.", "The cut parts a slightly buckled plane of atoms, and a face that ends in the whole plane can have very different values.", "The slab is bare and stoichiometric. A learned potential (PET-OMat) chose its cut and starting positions, from which r²SCAN relaxed it, with its middle held. A reconstruction may have been missed.", "The remaining notes are on the crystal's structure and ground state.", "The gap in r²SCAN is typically 20 to 30% too narrow, by our tests."], "caution": "Some of these results are doubtful; see the notes after them.", "values": {"surface_energy_J_per_m2": 1.08, "ionisation_energy_eV": 2.24, "electron_affinity_eV": 0.38, "ionisation_energy_hse06_eV": 2.66, "electron_affinity_hse06_eV": 0.15, "gap_at_face_eV": 1.19, "filled_surface_states_above_valence_top_eV": 0.21, "empty_surface_states_below_conduction_bottom_eV": 0.46, "tensile_surface_stress_averaged_over_directions_N_per_m": -1.5, "outer_atoms_move_out_from_slab_middle_A": {"Sr": -0.24}}, "structure": {"cell": {"a": 10.381, "b": 6.556, "c": 13.561, "beta": 100.17}, "sites": [["Sr", "4e", 0, 0.1215, 0.25], ["Sr", "8f", 0.0581, 0.2344, 0.9968], ["Sr", "8f", 0.1553, 0.4122, 0.7155], ["Ge", "8f", 0.223, 0.3746, 0.4239], ["N", "8f", 0.0564, 0.4613, 0.373], ["N", "8f", 0.1484, 0.0435, 0.6483], ["N", "8f", 0.2169, 0.0744, 0.4364]], "relaxed_in": "r²SCAN", "starting_structure": "a calculated one from the Materials Project", "slab": {"atoms": 52, "thickness_A": 26.7, "surface_cell": {"a": 6.14, "b": 6.14, "gamma": 64.5}}}, "ground_state": {"method": "r²SCAN", "program": "dft", "energy_above_hull_meV_per_atom": 0, "magnetic_order": "none"}, "notes_on_the_results": {"notes": ["The lowest of the face's empty states lies only 0.84 eV under the vacuum level, and so may reach well outside the face.", "The cut breaks 11.8 Sr–N (2.74 to 2.78 Å) and 5.9 Ge–N (1.92 Å) bonds per nm², besides 11.8 Sr–N (3.24 to 3.31 Å) contacts, for the two new faces together."]}, "run_times": {"this_property": ["The learned potential PET-OMat, first guess at the structure, which DFT may not use (26 atoms): 12 s on 4 vCPUs (Intel Xeon).", "The learned potential PET-OMat, screening and relaxations of candidate slabs, 5 runs: from 67 s (at most 128 atoms, 1 face) to 9.7 min (at most 128 atoms, 13 faces) on 16 vCPUs, summing to 19 min.", "r²SCAN relaxation in a fixed cell, 8 runs (cell with vacuum): from 14 s (26 atoms, 9 k-points, 7 steps) to 3.2 min (104 atoms, 12 k-points, 7 steps) on 16 vCPUs (AMD EPYC), summing to 7.6 min.", "r²SCAN single point, 9 runs: from 11 s (26 atoms, 16 k-points, cell with vacuum) to 2.2 min (104 atoms, 15 k-points, cell with vacuum) on 16 vCPUs (AMD EPYC), summing to 6.6 min.", "r²SCAN single point, 6 runs: from 18 s (26 atoms, 4 k-points, cell with vacuum) to 43 s (26 atoms, 40 k-points) on 4 vCPUs, summing to 3.3 min.", "r²SCAN single point with band energies, 4 runs (cell with vacuum): from 40 s (52 atoms, 16 k-points, bands at 20 k-points) to 2.8 min (104 atoms, 15 k-points, bands at 14 k-points) on 16 vCPUs (AMD EPYC), summing to 6.7 min.", "r²SCAN single point with band energies, 2 runs (26 atoms, bands at 1 k-point): 10 s (24 k-points) and 18 s (30 k-points) on 4 vCPUs (AMD EPYC).", "HSE06 single point with band energies (26 atoms, 30 k-points, bands at 3 k-points): 51 s on 16 vCPUs (AMD EPYC).", "HSE06 single point, 3 runs (cell with vacuum): from 3.5 min (26 atoms, 4 k-points) to 11 min (52 atoms, 2 k-points) on 16 vCPUs (AMD EPYC), summing to 25 min.", "Together these used 18 vCPU-hours.", "These runs were for 4 cuts of its faces together."]}}